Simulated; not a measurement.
{"formula": "TiCl3", "space_group": "C2/c", "property": "a calculation that gave no result", "of": {"calculation": "a slab", "settings": {"faces": 3, "most_electrons": 3000, "hybrid_electrons": 1650, "states": true, "thickness": 12, "hybrid": true}, "face": "(0 1 0)", "cut": "2 of 2"}, "method": {"name": "a slab, for the crystal as relaxed in r²SCAN+U+rVV10 (U = 1.4 eV on Ti)", "program": "dft"}, "notes": ["The remaining notes are on the crystal's structure and ground state.", "In our tests on five chlorides and bromides, the gap in r²SCAN with a U was up to 1.5 eV too narrow.", "r²SCAN+U+rVV10 can choose the wrong magnetic order, or give one to a crystal that really has none.", "A U can give moments to a compound with one d electron that really has none, as it does the metal SrVO₃, and VO₂, whose ions really pair."], "caution": "The crystal's structure or ground state is in some doubt; see the notes after the results.", "structure": {"cell": {"a": 6.11, "b": 10.896, "c": 11.623, "beta": 90.52}, "sites": [["Ti", "4e", 0, 0.0054, 0.25], ["Ti", "4e", 0, 0.3287, 0.25], ["Cl", "8f", 0.1484, 0.1672, 0.1302], ["Cl", "8f", 0.1815, 0.156, 0.6311], ["Cl", "8f", 0.1811, 0.5099, 0.6313]], "relaxed_in": "r²SCAN+U+rVV10 (U = 1.4 eV on Ti)", "starting_structure": "a measured one from the Crystallography Open Database"}, "ground_state": {"method": "r²SCAN+U+rVV10", "program": "dft", "energy_above_hull_meV_per_atom": 0, "magnetic_order": "antiferromagnetic"}, "notes_on_the_results": {"notes": ["The slab of (0 1 0) gave no values. A run needed more time or memory than it was given.", "The remaining notes are on the crystal's structure and ground state.", "In its magnetic order, a distortion shifts atoms by up to 0.01 Å, which is averaged out in the structure that is given."]}, "run_times": {"this_calculation": ["The learned potential PET-OMat, first guess at the structure, which DFT may not use (64 atoms): 11 s on 4 vCPUs (AMD EPYC).", "The learned potential PET-OMat, screening and relaxations of candidate slabs, 6 runs: from 7 s (at most 96 atoms) to 7.9 min (at most 200 atoms, 9 faces) on 16 vCPUs, summing to 18 min.", "r²SCAN+U+rVV10 relaxation in a fixed cell, 7 runs (spin-polarised, 5 steps): from 2.9 min (64 atoms, 10 k-points) to 18 min (128 atoms, 4 k-points, cell with vacuum) on 16 vCPUs (Intel Xeon), summing to 57 min.", "r²SCAN+U+rVV10 relaxation in a fixed cell, 3 runs (192 atoms, 2 k-points, spin-polarised, cell with vacuum): from 37 min (14 steps) to 48 min (23 steps) on 32 vCPUs (Intel Xeon), summing to 2.1 h.", "r²SCAN+U+rVV10 single point, 11 runs (spin-polarised): from 38 s (64 atoms, 4 k-points, cell with vacuum) to 12 min (192 atoms, 4 k-points, cell with vacuum) on 16 vCPUs, summing to 32 min.", "r²SCAN+U+rVV10 single point with band energies, 3 runs (spin-polarised): from 59 s (64 atoms, 6 k-points, bands at 1 k-point) to 17 min (128 atoms, 4 k-points, bands at 14 k-points, cell with vacuum) on 16 vCPUs (Intel Xeon), summing to 27 min.", "HSE06 single point with band energies (64 atoms, 4 k-points, bands at 1 k-point, spin-polarised): 3.5 min on 32 vCPUs (AMD EPYC).", "HSE06 single point, with its SCF unconverged, 4 runs (64 atoms, 2 k-points, spin-polarised, cell with vacuum): 9.0 to 17 min each on 32 vCPUs (Intel Xeon), summing to 50 min.", "r²SCAN+U+rVV10 relaxation in a fixed cell, out of memory (192 atoms, 8 k-points, spin-polarised, cell with vacuum): 2.2 min on 32 vCPUs (Intel Xeon).", "Together these used 131 vCPU-hours."]}}